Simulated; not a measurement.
{"formula": "CaSn3Te4", "space_group": "I4/mmm", "property": "spin–orbit splittings at the band edges", "method": {"name": "r²SCAN with spin–orbit coupling", "program": "dft", "known_error": "In our tests on 11 semiconductors with no atom heavier than tellurium, r²SCAN's split-off energies were typically 5% under the measured ones (in Carrier and Wei, arXiv:cond-mat/0403409), while its gaps are usually too narrow, and its spin splittings have had only one test against measurement (Sakano et al., arXiv:1205.3005)."}, "notes": ["The bands, and so the gap, were made self-consistent with spin–orbit coupling, with no atom moved.", "The remaining notes are on the crystal's structure and ground state.", "With spin–orbit coupling a gap in r²SCAN+rVV10 is usually too narrow, so it needn't be nearer the real one than the gap without."], "caution": "The crystal's structure or ground state is in some doubt; see the notes after the results.", "structure": {"cell": {"a": 6.34, "c": 12.72}, "sites": [["Ca", "2a", 0, 0, 0], ["Sn", "2b", 0, 0, 0.5], ["Sn", "4d", 0, 0.5, 0.25], ["Te", "4c", 0, 0.5, 0], ["Te", "4e", 0, 0, 0.2502]], "relaxed_in": "r²SCAN+rVV10", "starting_structure": "a calculated one from the Open Quantum Materials Database"}, "values": {"r²SCAN_gap_without_the_coupling_eV": 0.28, "r²SCAN_gap_with_the_coupling_eV": 0.0}, "ground_state": {"method": "r²SCAN+rVV10", "program": "dft", "energy_above_hull_meV_per_atom": 14, "magnetic_order": "none"}, "notes_on_the_results": {"notes": ["With the coupling any gap is under 0.05 eV in this functional, so there are no band edges to tell of.", "HSE06 with the coupling keeps a gap, of 0.13 eV.", "The remaining notes are on the crystal's structure and ground state.", "The crystal's relaxation began in space group Cmcm with 16 atoms in the primitive cell, and ended within 0.03 Å of the higher symmetry of space group I4/mmm.", "In r²SCAN+rVV10, a gap as narrow as this crystal's is often half the real one, or less."]}, "run_times": {"this_property": ["r²SCAN single point, 3 runs: from 14 s (8 atoms, 147 k-points) to 36 s (16 atoms, 72 k-points) on 4 vCPUs (AMD EPYC), summing to 66 s.", "r²SCAN single point with band energies, 3 runs (8 atoms, 96 k-points): from 11 s (bands at 8 k-points) to 31 s (bands at 96 k-points) on 4 vCPUs (AMD EPYC), summing to 54 s.", "r²SCAN+SOC single point with band energies (8 atoms, 75 k-points, with a search for the band edges over many further k-points): 29 s on 16 vCPUs (AMD EPYC).", "Together these used 16 vCPU-minutes."]}}